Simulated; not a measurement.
{"formula": "NiRhSn", "space_group": "P4/nmm", "property": "relaxed structure and formation energy", "method": {"name": "r²SCAN", "program": "dft", "known_error": "On alloys and other crystals with few anions or none in our tests, it missed measured formation enthalpies by 0.05 eV per atom and volumes by 1.5% on average. Its competing phases and elements may have used any of our builds. Put on one zero, their energies agreed within 0.13 meV per atom in nine of ten, but about one magnetic run in fifty ended in another state."}, "notes": ["A learned potential took the relaxation's first steps, and DFT finished it. No distortion of lower symmetry was looked for, except any that an order of spins or orbitals brings, so the crystal may be unstable against one.", "The values with spin–orbit coupling rest on a further run, with no atom moved. All the others leave it out.", "The hull is built from a list of measured and predicted phases of these elements, in the same method. Most of those were relaxed by a learned potential and then loosely by DFT, which in a few left the potential's cell as it was.", "In our tests the cohesive energies of 22 transition metals missed by 0.4 eV per atom on average, and a compound carries its elements' errors in proportion.", "The states at the Fermi level are averaged over about 0.1 eV.", "The formation energy is relative to ferromagnetic fcc Ni, fcc Rh and grey Sn.", "Our list of phases has no other structure of this formula, so none was compared.", "r²SCAN puts grey tin, the reference for Sn, about 0.1 eV per atom too far below white tin, the metal (against the real difference in Mehl et al., arXiv:2010.07168). So a metal's formation energy can be about 0.1 eV too high for each Sn atom, as our fit to measured intermetallics also finds, with a wide scatter. That changes its energy above the hull only where elemental Sn is a competing phase."], "values": {"formation_energy_eV_per_atom": -0.198, "energy_above_hull_meV_per_atom": 128, "cohesive_energy_eV_per_atom": 4.65, "band_gap_eV": 0.0, "states_at_fermi_level_per_eV_per_atom": 0.75, "unenhanced_sommerfeld_coefficient_mJ_per_K2_per_mol_of_atoms": 1.78, "density_g_per_cm3": 10.15, "volume_Å3_per_atom": 15.28, "magnetic_order": "none", "formation_energy_with_spin_orbit_eV_per_atom": -0.195, "band_gap_with_spin_orbit_eV": 0.0, "states_at_fermi_level_with_spin_orbit_per_eV_per_atom": 0.76, "dimensions_of_bonding": 3, "is_polar": false, "nearest_neighbours_Å": {"Ni–Sn": 2.56, "Rh–Sn": 2.6}, "neighbours": {"Ni": "4 Sn at 2.56 Å, 4 Ni at 2.67 Å and 4 Rh at 2.81 Å [cuboctahedron]", "Rh": "5 Sn (1 at 2.60 and 4 at 2.70 Å) and 4 Ni at 2.81 Å", "Sn": "4 Ni at 2.56 Å and 5 Rh (1 at 2.60 and 4 at 2.70 Å)"}, "shortest_distances_of_other_pairs_Å": {"Rh–Rh": 3.5, "Sn–Sn": 3.78}, "lowest_mixture_of_other_formulas": [{"formula": "RhSn", "space_group": "Pnma", "share_of_atoms": 0.667, "formation_energy_eV_per_atom": -0.488, "structure_is_by_analogy": true}, {"formula": "Ni", "share_of_atoms": 0.333}], "energy_above_that_mixture_meV_per_atom": 128}, "structure": {"origin_choice": 2, "cell": {"a": 3.782, "c": 6.41}, "sites": [["Ni", "2a", 0.75, 0.25, 0], ["Rh", "2c", 0.25, 0.25, 0.3241], ["Sn", "2c", 0.25, 0.25, 0.7299]], "relaxed_in": "r²SCAN", "before_relaxation": {"source": "a calculated one from the Alexandria database", "space_group": "P4/nmm", "origin_choice": 2, "cell": {"a": 3.816, "c": 6.505}, "sites": [["Ni", "2a", 0.75, 0.25, 0], ["Rh", "2c", 0.25, 0.25, 0.3252], ["Sn", "2c", 0.25, 0.25, 0.7294]]}}, "notes_on_the_results": {"notes": ["The RhSn in the mixture lies 27 meV per atom below a measured form, which is in space group P2_13 (COD 1538742).", "No lower state came from starting with parallel or opposed spins. The first, coarse run had moments, which died in the relaxation."]}, "run_times": {"relaxation_and_ground_state": ["The learned potential PET-OMat, first guess at the structure, which DFT may not use (6 atoms): 9 s on 4 vCPUs (AMD EPYC).", "r²SCAN single point, 13 runs: from 5 s (6 atoms, 384 k-points, light settings) to 35 s (12 atoms, 196 k-points, spin-polarised, light settings) on 4 vCPUs, summing to 3.5 min.", "r²SCAN single point (12 atoms, 250 k-points, spin-polarised, light settings): 24 s on 16 vCPUs (Intel Xeon).", "r²SCAN relaxation, 2 runs (6 atoms, 392 k-points, spin-polarised, 7 steps): 13 to 17 s each on 16 vCPUs (Intel Xeon).", "r²SCAN single point with band energies (6 atoms, 486 k-points, bands at 234 k-points): 23 s on 4 vCPUs (Intel Xeon).", "r²SCAN single point with density of states (6 atoms, 216 k-points, 1,728-point k-mesh for the density of states): 21 s on 4 vCPUs (Intel Xeon).", "r²SCAN+SOC single point with density of states (6 atoms, 216 k-points, 1,728-point k-mesh for the density of states): 20 s on 16 vCPUs (Intel Xeon).", "Together these used 37 vCPU-minutes."]}}